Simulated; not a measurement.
{"formula": "ZrPdGe", "space_group": "Pnma", "property": "Seebeck coefficient against doping and temperature", "of": {"carriers": "electrons"}, "method": {"name": "Boltzmann equation at a constant relaxation time, on HSE06's bands with spin–orbit coupling, as our own script fitted them to its levels and r²SCAN's", "program": "The DFT code and BoltzTraP2 26.3.1", "known_error": "In our tests on five undoped semimetals at 300 K, it had the wrong sign in two, and missed the measured coefficients by 8 to 79 μV/K, while it gave another, Fe₂VAl, a false gap of about 1 eV. In later tests with the DFT code on ScAs and WSi₂, whose bands overlap by over 1 eV, it had the right signs, and missed their small coefficients by up to 7 μV/K. Our only test on a doped crystal whose bands overlap by over 0.1 eV in r²SCAN was Cu₃SbSe₄, which is really a semiconductor, and there it missed measured coefficients by up to 370 μV/K."}, "notes": ["BoltzTraP2 interpolated the bands from 703 k-points that symmetry leaves distinct, and misses further points near the edges by about 5 meV.", "Each mass is that of one parabolic band with as many electrons and the same conductivity or Seebeck coefficient. Those are of the electrons alone, and count the undoped crystal's own among them.", "The values without an axis are for grains of all orientations side by side.", "While one sign of carrier conducts, the coefficient depends on how the relaxation time changes with energy, and not on its length. The second set of values has scattering in proportion to the density of states, which in doped crystals missed measurements by more, nearly always falling short, and sometimes had the wrong sign. Among undoped semimetals it had the measured sign in CoSi, NbP, NbAs, TaAs and ScAs, but on r²SCAN's bands not in Fe₂VAl.", "Doping only moves the Fermi level in the static crystal's bands, which is crude at 10²¹ per cm³. Phonon drag and polarons are left out, and whether the crystal can be so doped or so heated isn't calculated."], "caution": "Some of these results are doubtful; see the notes after them.", "values": {"net_doping_per_cm3": [1e+18, 1e+19, 1e+20, 1e+21], "seebeck_coefficient_microvolt_per_K": {"300 K": [-16, -18, -30, -21], "600 K": [-18, -20, -35, -48], "900 K": [-18, -20, -32, -70]}, "seebeck_coefficient_with_scattering_by_density_of_states_microvolt_per_K": {"300 K": [-19, -20, -21, 15], "600 K": [-31, -31, -27, 24], "900 K": [-32, -32, -28, 17]}, "seebeck_coefficient_by_axis_microvolt_per_K": {"a": {"300 K": [20, 20, 13, -39], "600 K": [32, 31, 17, -71], "900 K": [32, 30, 15, -86]}, "b": {"300 K": [-29, -30, -35, -16], "600 K": [-38, -39, -48, -36], "900 K": [-35, -36, -45, -52]}, "c": {"300 K": [-34, -39, -59, -17], "600 K": [-31, -34, -55, -53], "900 K": [-33, -35, -50, -86]}}, "conductivity_over_relaxation_time_1e18_per_ohm_m_s": {"300 K": [19, 19, 22, 53], "600 K": [23, 23, 25, 51], "900 K": [28, 28, 29, 49]}, "conductivity_over_relaxation_time_by_axis_1e18_per_ohm_m_s": {"a": {"300 K": [16, 16, 15, 30], "600 K": [18, 18, 17, 29], "900 K": [21, 21, 20, 29]}, "b": {"300 K": [29, 29, 34, 80], "600 K": [33, 34, 37, 76], "900 K": [40, 40, 42, 71]}, "c": {"300 K": [12, 13, 17, 47], "600 K": [18, 18, 20, 48], "900 K": [24, 24, 25, 48]}}, "undoped_seebeck_coefficient_microvolt_per_K": {"300 K": -16, "600 K": -18, "900 K": -18}, "undoped_seebeck_coefficient_with_scattering_by_density_of_states_microvolt_per_K": {"300 K": -19, "600 K": -31, "900 K": -32}, "undoped_seebeck_coefficient_by_axis_microvolt_per_K": {"a": {"300 K": 20, "600 K": 32, "900 K": 32}, "b": {"300 K": -29, "600 K": -38, "900 K": -35}, "c": {"300 K": -34, "600 K": -31, "900 K": -33}}, "undoped_conductivity_over_relaxation_time_1e18_per_ohm_m_s": {"300 K": 19, "600 K": 23, "900 K": 28}, "undoped_conductivity_over_relaxation_time_by_axis_1e18_per_ohm_m_s": {"a": {"300 K": 16, "600 K": 18, "900 K": 21}, "b": {"300 K": 28, "600 K": 33, "900 K": 40}, "c": {"300 K": 12, "600 K": 18, "900 K": 24}}, "undoped_carriers_of_each_sign_per_cm3": {"300 K": 8.9e+19, "600 K": 1.3e+20, "900 K": 2.2e+20}, "fermi_level_above_the_conduction_band_bottom_eV": {"300 K": [0.11, 0.11, 0.15, 0.39], "600 K": [0.11, 0.11, 0.14, 0.37], "900 K": [0.12, 0.12, 0.15, 0.33]}, "conductivity_mass_in_electron_masses": {"300 K": [0.24, 0.24, 0.26, 0.54], "600 K": [0.28, 0.29, 0.3, 0.56], "900 K": [0.37, 0.37, 0.39, 0.61]}, "seebeck_mass_in_electron_masses": {"300 K": [0.62, 0.62, 0.66, 0.7], "600 K": [0.65, 0.65, 0.66, 0.86], "900 K": [0.73, 0.73, 0.74, 0.98]}, "highest_power_factor_over_relaxation_time_1e10_W_per_m_K2_s": {"300 K": 2.9, "600 K": 12, "900 K": 24}, "doping_at_that_power_factor_per_cm3": {"300 K": 2e+20, "600 K": 1e+21, "900 K": 1e+21}, "seebeck_coefficient_at_that_power_factor_microvolt_per_K": {"300 K": -33, "600 K": -48, "900 K": -70}, "overlap_of_these_bands_eV": 0.3}, "structure": {"cell": {"a": 6.707, "b": 3.963, "c": 7.736}, "sites": [["Zr", "4c", 0.0299, 0.25, 0.1849], ["Pd", "4c", 0.1412, 0.25, 0.5614], ["Ge", "4c", 0.2521, 0.25, 0.8773]], "relaxed_in": "r²SCAN", "starting_structure": "a calculated one from the Materials Project"}, "ground_state": {"method": "r²SCAN", "program": "dft", "energy_above_hull_meV_per_atom": 0, "magnetic_order": "none"}, "notes_on_the_results": {"notes": ["The bands are r²SCAN's, corrected by a fit to HSE06's own levels at 54 k-points. Near the edges the fit misses a point that is left out of it by about 11 meV, on average.", "The bands have an overlap of 0.30 eV, against an overlap of 0.23 eV in r²SCAN with spin–orbit coupling. A narrow gap or an overlap can change much with the method, and these results with it.", "Within 0.3 eV of their bottom, the conduction bands have minima at a point near k = (0.4, 0, 0.4) (4 valleys) and at the zone-boundary point k = (0.5, 0, 0.5) (one valley, 0.03 eV higher). Here k is in the reciprocal axes of the conventional cell. Valleys with a barrier of under 15 meV between them count as one.", "If the real crystal has a gap, even HSE06 may leave it too narrow or closed, since the structure was relaxed without one, which can move the bonds that set it.", "The undoped crystal's own electrons and holes change the coefficient by 10 μV/K or more up to 10²⁰ per cm³ at 300 K, up to 10²⁰ at 600 K and up to 10²¹ at 900 K, and the second set's often at heavier doping and lower temperature too. Those values hang on the overlap, and on giving electrons and holes the same relaxation time.", "The undoped values hang on the overlap, and the coefficient above all on the assumption that electrons and holes have the same relaxation time.", "The highest power factor is sought among the dopings of 10¹⁷ to 10²¹ per cm³ that give the coefficient the carriers' own sign, and leave the Fermi level within 0.5 eV of the overlap. At 600 and 900 K it is still rising at one of those limits. At 300, 600 and 900 K its coefficient is under 100 μV/K in size, so the carriers' own conduction of heat would leave a poor thermoelectric."]}, "run_times": {"this_property": ["r²SCAN+SOC single point with band energies, 13 runs (12 atoms, 270 k-points): from 29 s (bands at 12 k-points) to 64 s (bands at 55 k-points) on 16 vCPUs (AMD EPYC), summing to 10 min.", "Gaussian-process model of a hybrid's correction to the bands, 4 runs: 2 to 3 s each on 4 vCPUs, summing to 10 s.", "HSE06+SOC single point with band energies, 7 runs (12 atoms, 45 k-points, bands at 6 k-points, light settings): 4.7 to 11 min each on 32 vCPUs (AMD EPYC), summing to 47 min.", "BoltzTraP2, band interpolation and Boltzmann transport (12 atoms, 11 bands, 703 irreducible k-points): 24 s on 4 vCPUs (Intel Xeon).", "BoltzTraP2, band interpolation and search for valleys (12 atoms, 11 bands, 703 irreducible k-points): 20 s on 4 vCPUs (Intel Xeon).", "Together these used 28 vCPU-hours."]}}